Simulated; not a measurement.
{"formula": "KCuTe", "space_group": "P6_3/mmc", "property": "refractive index and optical absorption", "method": {"name": "r²SCAN+rVV10 by independent particles, moved to HSE06's gap, without excitons, local fields, phonons or spin–orbit coupling", "program": "dft", "known_error": "In our tests on 54 crystals with direct gaps over 1.2 eV, it missed the refractive index measured below the gap by 3% on average, while Abbe numbers were about a quarter too high, and absorption near the edge was often only half the measured."}, "notes": ["If p, d or f levels of Te form a band edge, spin–orbit coupling mixes them, which can shrink the spread between polarisations.", "The onsets share the error of HSE06's gap. In our tests on 80 compounds of Cu or Ag, HSE06 missed the measured gap by 0.35 eV on average, and was usually too narrow.", "The remaining notes are on the crystal's structure and ground state.", "r²SCAN+rVV10 puts Cu's and Ag's filled d levels too high, so such a compound's gap is typically 0.6 to 1.1 eV too narrow, and can close.", "With spin–orbit coupling a gap in r²SCAN+rVV10 is usually too narrow, so it needn't be nearer the real one than the gap without."], "caution": "Some of these results are doubtful; see the notes after them.", "structure": {"cell": {"a": 4.424, "c": 9.887}, "sites": [["K", "2a", 0, 0, 0], ["Cu", "2c", "1/3", "2/3", 0.25], ["Te", "2d", "1/3", "2/3", 0.75]], "relaxed_in": "r²SCAN+rVV10", "starting_structure": "a measured one from the Crystallography Open Database"}, "values": {"refractive_index_at_long_wavelengths": 2.48, "electronic_permittivity": 6.16, "refractive_index_at_589_nm": 2.83, "refractive_index_at_589_nm_by_polarisation": {"across c": 3.09, "along c": 2.22}, "birefringence_at_long_wavelengths": 0.543, "birefringence_at_589_nm": 0.874, "abbe_number": null, "onset_of_direct_absorption_at_1_per_μm_eV": 1.77, "onset_above_band_gap_eV": 0.02, "onset_of_direct_absorption_at_10_per_μm_eV": 2.37, "direct_absorption_at_589_nm_per_μm": 4.3, "efficiency_of_an_ideal_solar_cell_0.5_μm_thick_by_direct_absorption_percent": 26.8}, "ground_state": {"method": "r²SCAN+rVV10", "program": "dft", "energy_above_hull_meV_per_atom": 2, "magnetic_order": "none"}, "notes_on_the_results": {"notes": ["Every transition is moved up by 0.63 eV, which makes the least direct gap 1.75 eV, as in HSE06. That is also its band gap.", "The transition across r²SCAN+rVV10's least direct gap, at Γ, is allowed: its Kane energy 2|p|²/m is 5.23 eV, as a mean over polarisations (7.8 across c and 0.00 along c). That is summed over the 2 transitions within about 0.03 eV of the lowest.", "Some polarisation reaches 1 per μm at 1.76 eV, and at 3.54 eV all of them do, a spread of 1.78 eV. By axis, it is first reached at 1.76 eV across c and 3.54 eV along c.", "Up to 9 eV, the mean ε₂, smoothed, has 5 peaks, of which the lowest in energy and the most prominent are 2.5 at 2.5 eV, 9.3 at 4.2 eV, 9.2 at 4.8 eV and 5.9 at 6.8 eV.", "Light of 589 nm lies above the direct gap, so the index there is the real part of a complex one, which we haven't tested and which can change fast with the wavelength. The mean index doesn't rise from 656 nm to 486, where it is 2.81 and 2.75, so it has no Abbe number.", "Sunlight (AM1.5G) offers 21.2 mA/cm² above the band gap of 1.75 eV, of which a film 500 nm thick on a mirror, with no reflection at its front, absorbs 20.2. With only the radiative loss of a perfect absorber with that gap, a film's efficiency would be 26.8%.", "Spin–orbit coupling, which is left out, narrows the least direct gap by 0.19 eV, and may move the onsets by as much. The absorption at 589 nm could then be much stronger."]}, "run_times": {"this_property": ["HSE06 single point with band energies (6 atoms, 108 k-points, bands at 1 k-point): 15 s on 16 vCPUs (AMD EPYC).", "r²SCAN+rVV10 single point with independent-particle optics, 2 runs (6 atoms, 147 k-points): 9 s (1 k-point for the optics, 10 empty bands) and 1.7 min (31 empty bands) on 4 vCPUs (AMD EPYC).", "Together these used 11 vCPU-minutes."]}}